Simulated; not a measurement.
{"formula": "La6Mg22Al", "space_group": "Fm-3m", "property": "phonon spectrum", "method": {"name": "harmonic phonons by finite displacements in r²SCAN", "program": "The DFT code for the forces and phonopy 4.13 for the interpolation, with our own scripts for the force constants and sums", "known_error": "In our tests on crystals that r²SCAN makes metals without moments, the entropy at 298 K was typically 2% from the measured one and at worst 13% too low (13 crystals), the highest optical frequency at Γ, without any longitudinal shift, typically 4% and at worst 14% (14), and the zone's boundary wasn't tested."}, "notes": ["The force constants are from frozen waves at 3 distinct wavevectors, on a superlattice that is at least 20 Å across.", "The electrons are smeared by 0.15 eV, which weakens any anomaly that comes from the Fermi surface.", "The sums over the modes are given whether or not the crystal survives to each temperature, and leave out anharmonicity, thermal expansion and the electrons' part.", "The k-points can move a metal's low modes far: in our tests a denser mesh raised one by half in one metal, and made a large imaginary one real in another.", "An instability that the Fermi surface causes between the calculated wavevectors could be missed, as could a weak one to a uniform strain.", "The Debye temperature is that of a Debye spectrum with the same mean frequency, and can lie far from the usual one, which rests on the sound waves.", "The dispersion's lines are in the reciprocal axes of the conventional cell, and run from Γ up to the wave that doubles the primitive cell. A point with * is interpolated, which is least sure for the lowest branches, and can make a real mode imaginary."], "values": {"has_imaginary_modes": false, "highest_frequency_cm-1": 303, "optical_frequencies_at_gamma_cm-1": [34, 34, 54, 54, 54, 59, 78, 78, 78, 82, 82, 82, 83, 83, 83, 102, 102, 102, 119, 119, 119, 135, 135, 135, 138, 138, 138, 139, 139, 154, 154, 154, 156, 156, 156, 164, 164, 164, 165, 165, 165, 165, 165, 165, 173, 173, 176, 176, 181, 184, 184, 184, 192, 192, 192, 193, 204, 204, 204, 206, 206, 206, 214, 214, 214, 215, 218, 226, 226, 226, 226, 226, 233, 233, 233, 244, 244, 244, 253, 296, 296, 296, 303, 303], "frequencies_at_zone_boundary_cm-1": {"L": [32, 32, 38, 38, 50, 51, 58, 58, 70, 70, 74, 74, 79, 80, 82, 82, 83, 84, 103, 103, 111, 125, 126, 126, 131, 131, 131, 132, 137, 141, 141, 142, 142, 152, 152, 158, 158, 158, 164, 169, 169, 169, 170, 170, 170, 170, 172, 173, 173, 175, 175, 177, 177, 179, 181, 182, 184, 184, 190, 197, 203, 203, 207, 207, 209, 210, 210, 214, 214, 218, 219, 219, 219, 228, 234, 234, 238, 238, 243, 243, 244, 280, 282, 298, 298, 299, 299], "X": [35, 36, 38, 38, 40, 55, 62, 62, 71, 71, 75, 75, 78, 78, 80, 82, 83, 84, 104, 104, 111, 120, 120, 123, 124, 137, 137, 139, 140, 140, 140, 144, 150, 150, 154, 154, 158, 160, 160, 162, 165, 169, 169, 170, 172, 172, 172, 173, 173, 173, 174, 174, 176, 176, 181, 183, 187, 191, 191, 198, 203, 203, 204, 205, 207, 207, 209, 209, 209, 212, 214, 225, 228, 229, 229, 230, 230, 244, 246, 248, 248, 281, 292, 294, 294, 294, 303]}, "dispersion_cm-1": {"(ζ, 0, 0)": {"ζ = 0": [0, 0, 0, 34, 34, 54, 54, 54, 59, 78, 78, 78, 82, 82, 82, 83, 83, 83, 102, 102, 102, 119, 119, 119, 135, 135, 135, 138, 138, 138, 139, 139, 154, 154, 154, 156, 156, 156, 164, 164, 164, 165, 165, 165, 165, 165, 165, 173, 173, 176, 176, 181, 184, 184, 184, 192, 192, 192, 193, 204, 204, 204, 206, 206, 206, 214, 214, 214, 215, 218, 226, 226, 226, 226, 226, 233, 233, 233, 244, 244, 244, 253, 296, 296, 296, 303, 303], "ζ = 1/2*": [30, 30, 30, 35, 44, 54, 54, 54, 68, 73, 73, 79, 80, 80, 82, 82, 82, 82, 103, 103, 103, 122, 126, 126, 128, 128, 130, 138, 139, 139, 139, 142, 154, 154, 156, 156, 156, 161, 161, 165, 165, 165, 168, 169, 169, 170, 170, 172, 173, 174, 176, 180, 181, 181, 181, 184, 189, 189, 189, 200, 200, 204, 206, 208, 208, 211, 213, 215, 216, 216, 216, 222, 222, 223, 225, 236, 236, 239, 245, 245, 245, 268, 295, 295, 295, 300, 303], "ζ = 1": [35, 36, 38, 38, 40, 55, 62, 62, 71, 71, 75, 75, 78, 78, 80, 82, 83, 84, 104, 104, 111, 120, 120, 123, 124, 137, 137, 139, 140, 140, 140, 144, 150, 150, 154, 154, 158, 160, 160, 162, 165, 169, 169, 170, 172, 172, 172, 173, 173, 173, 174, 174, 176, 176, 181, 183, 187, 191, 191, 198, 203, 203, 204, 205, 207, 207, 209, 209, 209, 212, 214, 225, 228, 229, 229, 230, 230, 244, 246, 248, 248, 281, 292, 294, 294, 294, 303]}, "(ζ, ζ, 0)": {"ζ = 0": [0, 0, 0, 34, 34, 54, 54, 54, 59, 78, 78, 78, 82, 82, 82, 83, 83, 83, 102, 102, 102, 119, 119, 119, 135, 135, 135, 138, 138, 138, 139, 139, 154, 154, 154, 156, 156, 156, 164, 164, 164, 165, 165, 165, 165, 165, 165, 173, 173, 176, 176, 181, 184, 184, 184, 192, 192, 192, 193, 204, 204, 204, 206, 206, 206, 214, 214, 214, 215, 218, 226, 226, 226, 226, 226, 233, 233, 233, 244, 244, 244, 253, 296, 296, 296, 303, 303], "ζ = 1/2*": [27, 36, 36, 38, 46, 52, 58, 62, 68, 71, 76, 76, 78, 79, 81, 82, 83, 84, 102, 104, 106, 123, 124, 124, 128, 131, 133, 136, 137, 137, 141, 145, 151, 152, 153, 155, 159, 159, 159, 164, 168, 169, 169, 169, 171, 171, 172, 173, 173, 174, 175, 176, 177, 180, 181, 183, 184, 189, 190, 199, 201, 202, 205, 205, 206, 209, 210, 214, 215, 216, 221, 223, 225, 227, 228, 230, 238, 240, 242, 245, 245, 276, 289, 294, 299, 299, 301], "ζ = 1": [35, 36, 38, 38, 40, 55, 62, 62, 71, 71, 75, 75, 78, 78, 80, 82, 83, 84, 104, 104, 111, 120, 120, 123, 124, 137, 137, 139, 140, 140, 140, 144, 150, 150, 154, 154, 158, 160, 160, 162, 165, 169, 169, 170, 172, 172, 172, 173, 173, 173, 174, 174, 176, 176, 181, 183, 187, 191, 191, 198, 203, 203, 204, 205, 207, 207, 209, 209, 209, 212, 214, 225, 228, 229, 229, 230, 230, 244, 246, 248, 248, 281, 292, 294, 294, 294, 303]}, "(ζ, ζ, ζ)": {"ζ = 0": [0, 0, 0, 34, 34, 54, 54, 54, 59, 78, 78, 78, 82, 82, 82, 83, 83, 83, 102, 102, 102, 119, 119, 119, 135, 135, 135, 138, 138, 138, 139, 139, 154, 154, 154, 156, 156, 156, 164, 164, 164, 165, 165, 165, 165, 165, 165, 173, 173, 176, 176, 181, 184, 184, 184, 192, 192, 192, 193, 204, 204, 204, 206, 206, 206, 214, 214, 214, 215, 218, 226, 226, 226, 226, 226, 233, 233, 233, 244, 244, 244, 253, 296, 296, 296, 303, 303], "ζ = 1/4*": [21, 21, 37, 37, 41, 55, 55, 56, 62, 74, 74, 79, 80, 80, 82, 82, 82, 84, 102, 102, 104, 121, 123, 123, 130, 133, 133, 135, 138, 138, 140, 140, 152, 154, 154, 157, 160, 160, 162, 162, 164, 166, 167, 167, 168, 168, 171, 173, 173, 175, 175, 179, 182, 182, 182, 186, 188, 188, 192, 199, 199, 201, 206, 210, 210, 215, 215, 216, 217, 217, 217, 217, 218, 230, 233, 233, 235, 235, 243, 243, 244, 266, 292, 296, 296, 302, 302], "ζ = 1/2": [32, 32, 38, 38, 50, 51, 58, 58, 70, 70, 74, 74, 79, 80, 82, 82, 83, 84, 103, 103, 111, 125, 126, 126, 131, 131, 131, 132, 137, 141, 141, 142, 142, 152, 152, 158, 158, 158, 164, 169, 169, 169, 170, 170, 170, 170, 172, 173, 173, 175, 175, 177, 177, 179, 181, 182, 184, 184, 190, 197, 203, 203, 207, 207, 209, 210, 210, 214, 214, 218, 219, 219, 219, 228, 234, 234, 238, 238, 243, 243, 244, 280, 282, 298, 298, 299, 299]}}, "density_of_states": {"bin_width_cm-1": 20, "percent_of_modes": [0, 5, 3, 7, 5, 4, 10, 9, 18, 7, 13, 8, 4, 1, 5, 1]}, "mean_frequency_cm-1": 162, "mean_frequency_by_element_cm-1": {"La": 72, "Mg": 187, "Al": 156}, "debye_temperature_of_the_mean_frequency_K": 311, "widest_gap_cm-1": 18, "branch_groups": [{"branches": 18, "range_cm-1": [0, 84], "kinetic_energy_percent": {"La": 88, "Mg": 11}}, {"branches": 3, "range_cm-1": [102, 111], "kinetic_energy_percent": {"Mg": 39, "Al": 37, "La": 24}}, {"branches": 66, "range_cm-1": [119, 303], "kinetic_energy_percent": {"Mg": 95}}], "zero_point_energy_meV_per_atom": 30.1, "vibrational_free_energy_meV_per_atom": {"50 K": 29, "100 K": 25, "200 K": 5, "298 K": -26, "600 K": -163, "1000 K": -406}, "vibrational_entropy_J_per_K_mol_atoms": {"50 K": 4.1, "100 K": 12.1, "200 K": 25.6, "298 K": 34.7, "600 K": 51.6, "1000 K": 64.2}, "isochoric_heat_capacity_J_per_K_mol_atoms": {"50 K": 7.3, "100 K": 16.0, "200 K": 22.0, "298 K": 23.5, "600 K": 24.6, "1000 K": 24.8}, "isochoric_specific_heat_at_298_K_J_per_g_K": 0.489, "mean_on_site_force_constant_N_per_m": {"La": 50, "Mg": 54, "Al": 44}, "rms_displacement_along_one_axis_at_298_K_Å": {"La": 0.133, "Mg": 0.119, "Al": 0.143}, "rms_displacement_along_one_axis_at_0_K_Å": {"La": 0.045, "Mg": 0.064, "Al": 0.069}}, "structure": {"cell": {"a": 14.513}, "sites": [["La", "24e", 0.3001, 0, 0], ["Mg", "24d", 0, 0.25, 0.25], ["Mg", "32f", 0.1193, 0.1193, 0.1193], ["Mg", "32f", 0.3275, 0.3275, 0.3275], ["Al", "4a", 0, 0, 0]], "relaxed_in": "r²SCAN", "starting_structure": "a calculated one from the Materials Project"}, "ground_state": {"method": "r²SCAN", "program": "dft", "energy_above_hull_meV_per_atom": 49, "magnetic_order": "none"}, "notes_on_the_results": {"notes": ["The zone's boundary is listed only where a wave doubles the cell. The softest mode there has 84% of its kinetic energy on La and 16% on Mg, and moves the atoms mostly across the wavevector. La moves furthest."]}, "run_times": {"this_property": ["r²SCAN single point, 28 runs: from 17 s (29 atoms, 128 k-points) to 5.7 min (58 atoms, 64 k-points) on 16 vCPUs (AMD EPYC), summing to 93 min.", "phonopy, phonon spectrum and thermal properties from given force constants (29 atoms): 2 s on 4 vCPUs (AMD EPYC).", "phonopy, phonon density of states from given force constants (29 atoms): 2 s on 4 vCPUs (AMD EPYC).", "phonopy, phonon dispersion from given force constants (29 atoms): 2 s on 4 vCPUs (AMD EPYC).", "Together these used 25 vCPU-hours."]}}